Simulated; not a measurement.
{"formula": "MnTaO4", "space_group": "P2/c", "property": "refractive index and optical absorption", "method": {"name": "r²SCAN+U by independent particles, moved to HSE06's gap, without excitons, local fields, phonons or spin–orbit coupling", "program": "dft", "known_error": "We have no test on magnets, and in our tests on 54 other crystals with direct gaps over 1.2 eV, it missed the refractive index measured below the gap by 3% on average."}, "notes": ["The onsets share the error of HSE06's gap. In our tests on 44 magnetic insulators of 3d metals, HSE06 missed the measured gap, mostly an edge of absorption, by 0.7 eV on average, and was usually too wide.", "The remaining notes are on the crystal's structure and ground state.", "In our tests on oxides, the gap in r²SCAN with a U missed measured ones by 0.5 eV on average, and was about as often too wide as too narrow.", "r²SCAN+U can choose the wrong magnetic order, or give one to a crystal that really has none."], "caution": "Some of these results are doubtful; see the notes after them.", "values": {"refractive_index_at_long_wavelengths": 2.3, "electronic_permittivity": 5.27, "refractive_index_at_589_nm": 2.47, "refractive_index_at_589_nm_by_polarisation": {"along b": 2.3, "along a": 2.51, "along c": 2.58}, "birefringence_at_long_wavelengths": 0.22, "birefringence_at_589_nm": 0.281, "abbe_number": null, "onset_of_direct_absorption_at_1_per_μm_eV": 2.28, "onset_above_band_gap_eV": 0.02, "onset_of_direct_absorption_at_10_per_μm_eV": 2.63, "direct_absorption_at_589_nm_per_μm": 0, "efficiency_of_an_ideal_solar_cell_0.5_μm_thick_by_direct_absorption_percent": 16.4}, "structure": {"cell": {"a": 4.653, "b": 5.695, "c": 4.977, "beta": 92.21}, "sites": [["Mn", "2e", 0, 0.1575, 0.25], ["Ta", "2f", 0.5, 0.6681, 0.25], ["O", "4g", 0.2277, 0.124, 0.5714], ["O", "4g", 0.2779, 0.3866, 0.072]], "relaxed_in": "r²SCAN+U (U = 1.7 eV on Mn)", "starting_structure": "a calculated one from the Alexandria database"}, "ground_state": {"method": "r²SCAN+U", "program": "dft", "energy_above_hull_meV_per_atom": 8, "magnetic_order": "antiferromagnetic"}, "notes_on_the_results": {"notes": ["Every transition is moved up by 1.33 eV, which makes the least direct gap 2.26 eV, as in HSE06. That is also its band gap.", "The transition across r²SCAN+U's least direct gap is weak: its Kane energy 2|p|²/m is 0.20 eV, as a mean over polarisations. No transition at that point up to 3.0 eV higher has a mean Kane energy of 1 eV.", "Some polarisation reaches 1 per μm at 2.26 eV, and at 2.63 eV all of them do, a spread of 0.37 eV. The first polarisation lies at 18° from c and the last along b, 90° apart.", "Up to 9 eV, the mean ε₂, smoothed, has peaks of 1.8 at 2.7 eV and 6.7 at 7.1 eV.", "The mean index rises by 0.2380 from 656 to 486 nm, for an Abbe number of 6.2, which doesn't count, since the crystal absorbs at or near those wavelengths.", "Sunlight (AM1.5G) offers 9.7 mA/cm² above the band gap of 2.26 eV, of which a film 500 nm thick on a mirror, with no reflection at its front, absorbs 9.1. With only the radiative loss of a perfect absorber with that gap, a film's efficiency would be 16.4%. That is as uncertain as the absorption near the edge.", "The shift exceeds the gap that it corrects, so the strength of the absorption near the edge is uncertain. Where that absorption is strong, the index is uncertain too, even at long wavelengths. In a magnet one shift for all transitions is crude, and those within an ion's own shell, which colour many such crystals, are missing.", "The remaining notes are on the crystal's structure and ground state.", "The crystal lies 8 meV per atom above another structure of this formula, one from the Materials Project in space group P-1."]}, "run_times": {"this_property": ["HSE06 single point with band energies (24 atoms, 30 k-points, bands at 8 k-points, spin-polarised): 59 s on 16 vCPUs (AMD EPYC).", "r²SCAN+U single point with independent-particle optics, 2 runs (24 atoms, 150 k-points, spin-polarised): 36 s (1 k-point for the optics, 70 empty bands) and 19 min (102 empty bands) on 16 vCPUs (AMD EPYC).", "Together these used 5.5 vCPU-hours."]}}